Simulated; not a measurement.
{"formula": "NdPdSn", "space_group": "P-62m", "property": "optical response and colour of a metal", "method": {"name": "r²SCAN", "program": "our DFT code", "known_error": "In our tests on 21 metals, its reflectance near 633 nm missed the measured one by 4 percentage points in the median, but by 19 to 28 in copper, TiN and AuAl₂, and in an earlier test by 38 in VN."}, "notes": ["The spectrum is that of independent particles, without local fields or spin–orbit coupling. The free electrons' damping isn't calculated, but taken as 0.1 eV. The transitions between bands are smeared by 0.1 eV, and their lifetimes, which would smooth peaks and dips, are left out.", "A reflectance is a flat surface's at normal incidence, and the colour is that of its mirror reflection in daylight. They and ε are means over polarisations. The film is free-standing and has that mean ε, and the sunlight is AM1.5G. The sphere is far smaller than the wavelength, and a value for a range is a mean over photon energy. The dip is the lowest clear local minimum from 390 to 750 nm, and its place is only rough.", "The 4f electrons of Nd are held in the core, so every transition from or to them is missing.", "The lowest plasmon is taken as the first energy at which ε₁ rises through zero with an ε₂ under 2, or under 5 if that zero is sharp. The strongest peak of energy loss can lie far higher. Over 8 eV ε₁ often grazes zero, so the plasmon can be many eV wide, and another zero could have counted. Its energy hasn't been tested against measurement.", "The remaining notes are on the crystal's structure and ground state.", "Nd is calculated as trivalent, with its 4f electrons held in the core, so their moment and levels are left out. Its PAW file is pslibrary's, regenerated with an added f projector that was set by agreement with VASP.", "The ground state's values with spin–orbit coupling are our DFT code's without it, plus the changes that VASP finds in r²SCAN, since our DFT code can't add it with our PAW files that hold 4f electrons in the core."], "structure": {"cell": {"a": 7.618, "c": 4.128}, "sites": [["Nd", "3f", 0.4117, 0, 0], ["Pd", "1a", 0, 0, 0], ["Pd", "2d", "1/3", "2/3", 0.5], ["Sn", "3g", 0.7491, 0, 0.5]], "relaxed_in": "r²SCAN", "starting_structure": "a calculated one from the Materials Project"}, "values": {"unscreened_plasma_energy_of_free_electrons_eV": 2.51, "least_unscreened_plasma_energy_over_polarisations_eV": 2.14, "polarisation_of_plasmon_and_onset": "along c", "lowest_plasmon_eV": 13.34, "interband_onset_eV": 0.36, "reflectance_percent": {"450 nm": 47, "550 nm": 48, "633 nm": 50, "650 nm": 52}, "permittivity_at_633_nm": {"ε1": 2.8, "ε2": 18}, "dip_in_reflectance": {"wavelength_nm": 510, "reflectance_percent": 45}, "interband_ε2": {"0.5 eV": 15, "0.75 eV": 18, "1 eV": 30, "1.25 eV": 32, "1.5 eV": 32, "2 eV": 18, "3 eV": 19, "5 eV": 7.5}, "colour_CIELAB": {"L*": 75, "a*": 3, "b*": 1, "C*": 3}, "sunlight_absorbed_by_an_opaque_piece_percent": 47, "daylight_through_a_10_nm_film_percent": 26, "width_of_hyperbolic_range_eV": 0.0, "absorption_of_a_small_sphere_in_water_um2_per_um3": {"400 to 700 nm": 12, "700 to 1350 nm": 3.7}, "mean_interband_ε2_from_800_to_2500_nm": 26}, "ground_state": {"method": "r²SCAN", "program": "our DFT code", "energy_above_hull_meV_per_atom": 0, "magnetic_order_without_4f_moments": "none"}, "notes_on_the_results": {"notes": ["The free electrons' plasma energy is 2.51 eV (2.1 across c and 3.1 along c). The plasmon is given for light polarised along c, where the crystal conducts best. That polarisation's ε₁ first rises through zero at 0.46 eV, but with an ε₂ of 14 that is too damped to count as a plasmon. The lowest zero that is sharp, or has little loss, is the plasmon at 13.34 eV.", "Up to 8 eV, the mean ε₂ of the transitions between bands has local peaks of 34 at 1.2 eV and 20 at 3.1 eV. For light polarised along c, the ε₂ of the transitions between bands first reaches 1 at 0.36 eV. A clear window, in which it stays under 1 just above the plasmon, is looked for only where the plasmon lies under 5 eV.", "At 633 nm, depending on the polarisation, it reflects 51% across c and 48% along c, a contrast of 3 points.", "The absorption of a small sphere of it in water has no strong, clear peak between 0.5 and 5 eV, but rises to 68 μm² per μm³ by 5 eV. The sphere's plasmon needs ε₁ near −3.5 and a small ε₂.", "From 1.36 eV to 1.94 eV, ε₁ is negative for one polarisation and positive for another, and that is the widest of several such stretches. But to count as hyperbolic it has to be larger in size than ε₂ in both, and no such range is 0.05 eV wide. Within that stretch it comes nearest at 1.64 eV, where ε is 6.9 + 33i across c and −3.7 + 22i along c."]}, "run_times": {"this_property": ["Our DFT code, r²SCAN single point with independent-particle optics (9 atoms, 396 k-points, 89 empty bands): 22 min on 4 vCPUs (AMD EPYC)."]}}